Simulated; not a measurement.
{"step": "H2* → 2 H*", "face": "TaSi₂(10-12)", "about": "Part of a network of reactions for the thermal atomic layer deposition of TaSi2 on itself. The slab was cut from the crystal at rev-vdW-DF2's lattice (a = 4.800, c = 6.586 Å), and is 7.6 Å thick, with its lowest 52% of atoms held and Si outermost. In rev-vdW-DF2 it had the lowest surface energy of 24 endings of 6 low-index faces that aren't polar, each in its smallest cell, at chemical potentials midway between those of the film's equilibria with its two neighbouring solids. In rev-vdW-DF2's tests of this slab with Cl, CO and an adatom, a finer k-mesh than the energies' moved an energy of adsorption by up to 0.009 eV (0.6%), a wider cell (where the site was the same) by 0.01 eV (0.7%), and more held layers by 0.06 eV (3.8%), where the percentages are of those energies' mean size.", "method": "Plane-wave PAW DFT in our DFT code. rev-vdW-DF2 made the structures and vibrations, from starts that learned potentials proposed, and r²SCAN+rVV10, optB88-vdW and RPBE are single points on those structures. optB88-vdW is close kin to rev-vdW-DF2, so their agreement shows little, and RPBE has no dispersion, so it binds large fragments too weakly. A star marks what is adsorbed. Each fragment is alone in its cell on a clean face, where a film that grows is crowded and rough. Energies are electronic, with no zero-point energy unless they say so. The slab is Ta27Si60, with its lowest 45 atoms held, in a cell of 1.53 nm² by 22.5 Å, with a dipole correction. Its k-mesh is 2×2 shifted for structures and 3×3 shifted for energies, which are extrapolated from a Gaussian smearing of 0.2 eV. Each energy had a search for lower electronic states. rev-vdW-DF2's also tested for a magnet, and the other methods have spin only where it found one. Wavenumbers are with the slab held still, so by the reduced mass the stretch of a bond to one of its atoms is too low, by up to about half where that atom is much the lighter. Reactants and products are each at their lowest found, and apart, from runs that aren't among those timed here. For a metal complex that any cycle doses, a whole silane, H2, O2, O3 and N2O, that is only among the forms in which it lands from the gas. Free molecules and solids were relaxed in rev-vdW-DF2 too, in cells and meshes of their own, and each method has one cutoff for them and the slab. Atoms count as bonded within 1.22 times the sum of their covalent radii plus 0.1 Å, and hollows of different stacking aren't told apart.", "search": "The learned potential PET-MAD began 54 scans and 120 guesses with the bonds half made, and refined the lowest, which it also tried at 72 other places. Another learned potential climbed from 32 copies of the lowest tops. DFT tried 3 of the lowest paths, and a lower one may exist. Moves between sites and conformers are taken to be faster than the step. One calculator jumped between all these structures, which is the likely cause of any warning on its trajectory's energy. This is a second and harder search, whose top is given in place of the first one's.", "known_errors": ["Against 15 barriers of small molecules on Ru, Rh, Ir and NiAl, derived from measurements (three are those of functionals that match molecular beams, one of them RPBE), the mean absolute error was 0.41 eV (46% of the mean size) in rev-vdW-DF2, 0.50 (55%) in r²SCAN+rVV10, 0.35 (39%) in optB88-vdW and 0.16 (18%) in RPBE. On average rev-vdW-DF2 put the 7 from the gas 0.56 eV (77%) too low, the 5 splittings on the surface 0.29 eV (31%) too low and the 3 recombinations 0.28 eV (22%) too high. In rev-vdW-DF2, 29 differences between them of over 0.2 eV (0.87 on average) were 58% off, and 86% had the right sign. So rev-vdW-DF2 missed our pass mark (0.2 eV and 25%, with differences under 50% off and 85% right in sign). RPBE met it. Trends between faces are barely tested. No measured case had a halogen, a precursor or a large ligand, or was on Mo or a silicide.", "A random 162 steps were searched again on PET-MAD alone, about three times as hard and from another seed. In rev-vdW-DF2 its top was over 0.1 eV lower (about 14% of a typical barrier) in 24, and that much higher in 11. Only 10 of the lower ones were converged saddles that lead to the products, and those were at most 0.5 eV lower.", "As a test of the program alone, VASP made r²SCAN+rVV10 single points on the same structures for 1099 steps of smaller fragments without spin. Its barriers differed from our DFT code's by a mean 0.004 eV (0.6% of their mean size), and by at most 0.03."], "outcome": "The top is a saddle that was converged on DFT's forces, with a negative curvature along its mode. DFT relaxations from its two sides gave the structures before and after it. Those could stop at 0.05 eV/Å, so either may be a shelf and no true minimum. It's the highest point of a path of several stages, not all of which DFT followed.", "reaction_energy_eV": {"rev-vdW-DF2": -0.66, "r²SCAN+rVV10": -0.87, "optB88-vdW": -0.58, "RPBE": -0.44, "range": "0.43 eV, 67% of their mean size (0.29 eV without RPBE)", "signs": "agree"}, "in_rev-vdW-DF2": {"apart": {"H2*": "no bond to the slab", "H*": "H to 1 Si and 1 Ta"}, "along_the_path": {"before": {"eV_against_the_top_on_the_structures_mesh": -0.34, "parting_H1–H2_Å": 0.86, "bonded": "H to 1 Ta (×2)"}, "top": {"eV_against_the_top_on_the_structures_mesh": 0.0, "parting_H1–H2_Å": 1.18, "bonded": "H to 1 Ta (×2)"}, "after": {"eV_against_the_top_on_the_structures_mesh": -0.25, "parting_H1–H2_Å": 1.99, "bonded": "H to 1 Si and 1 Ta (×2)"}}, "at_the_top": {"bonds_to_the_slab_Å": {"H1–Ta(s)": [1.89], "H2–Ta(s)": [1.88]}, "bader_charge_e": -0.44, "bader_charges_e": {"H1": -0.2, "H2": -0.24}, "work_function_eV": {"clean": 4.94, "with_it": 4.84}, "d_band_centre_of_the_bonded_atoms_when_clean_eV": 0.62, "largest_move_of_a_slab_atom_Å": 0.62, "wavenumbers_cm-1": "963i 432 499 602 1426 1634", "structure_Å": "H1 0.00 0.00 0.79; H2 -0.14 1.17 0.84; Ta(s) -0.97 0.54 -0.73"}}, "run_times": ["a search for a fragment's poses with the learned potential PET-MAD (89 atoms): 589 s on 16 vCPUs (AMD EPYC 9755).", "a search for a step's saddles with the learned potential PET-MAD (89 atoms): 4,806 s on 16 vCPUs (AMD EPYC 9755).", "rev-vdW-DF2 search for a saddle and its ends in our DFT code, with the learned potential PET-MAD choosing the steps, 2 runs (89 atoms): 742 to 1,391 s each on 16 vCPUs (AMD EPYC, Intel Xeon 6975P-C).", "rev-vdW-DF2 relaxation of a slab in our DFT code (87 atoms): 36 s on 16 vCPUs (AMD EPYC).", "rev-vdW-DF2 single point on a slab in our DFT code, with a search for lower electronic states, 3 runs (87 to 89 atoms): 24 to 403 s each on 16 vCPUs (AMD EPYC, Intel Xeon 6975P-C).", "r²SCAN+rVV10 single point on a slab in our DFT code, with a search for lower electronic states, 2 runs (87 to 89 atoms): 109 to 305 s each on 16 vCPUs (AMD EPYC, Intel Xeon 6975P-C).", "optB88-vdW single point on a slab in our DFT code, with a search for lower electronic states, 2 runs (87 to 89 atoms): 45 to 86 s each on 16 vCPUs (AMD EPYC, Intel Xeon 6975P-C).", "RPBE single point on a slab in our DFT code, with a search for lower electronic states, 2 runs (87 to 89 atoms): 39 to 65 s each on 16 vCPUs (AMD EPYC, Intel Xeon 6975P-C).", "searches for saddles and their ends with a learned potential, and not DFT (89 atoms): 18 s on one shared H100.", "rev-vdW-DF2 force constants of an adsorbate by finite differences in our DFT code (89 atoms): 267 s on 16 vCPUs (Intel Xeon 6975P-C)."]}